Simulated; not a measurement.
{"formula": "Zr6MnFe5", "space_group": "Immm", "property": "magnetic ordering temperature, exchange couplings and magnons", "method": {"name": "r²SCAN linear response, with a classical Monte Carlo", "program": "The DFT code and UppASD 6.0.2"}, "notes": ["The spins are turned slightly, with all the electrons free to relax, and the energy is mapped on E = −Σ J e·e over pairs of unit vectors, so a positive J favours parallel spins.", "The Curie–Weiss temperature is much rougher than an ordering temperature, and can have the wrong sign where couplings compete.", "A coupling's neighbours are the number of such pairs that an atom of its first site has, on average.", "An element's sites are numbered as they come in the structure.", "The remaining notes are on the crystal's structure and ground state.", "r²SCAN puts the magnetic metals Cr, Fe and Co too low in energy beside many of their compounds, so one that has been made can seem unstable, most of all where that element is among its competing phases.", "r²SCAN can give a metal moments that are too large, or that the real one lacks, and can choose the wrong order."], "caution": "Some of these results are doubtful; see the notes after them.", "structure": {"cell": {"a": 4.567, "b": 6.512, "c": 13.765}, "sites": [["Zr", "4g", 0, 0.2597, 0], ["Zr", "8l", 0, 0.2454, 0.3299], ["Mn", "2b", 0, 0.5, 0.5], ["Fe", "2c", 0.5, 0.5, 0], ["Fe", "4i", 0, 0, 0.1588], ["Fe", "4j", 0.5, 0, 0.3322]], "relaxed_in": "r²SCAN", "starting_structure": "a guess, made by putting other elements into a known structure and scaling its cell"}, "values": {"curie_temperature_K": 715, "mean_field_temperature_K": 997, "curie_weiss_temperature_K": 979, "model_keeps_the_order": true, "magnon_bandwidth_meV": 450, "mean_spins_with_what_they_induce_μB": {"Mn": 2.89, "Fe1": 1.78, "Fe2": 1.89, "Fe3": 1.66}, "chief_couplings": [{"pair": "Mn–Fe2", "distance_Å": 3.16, "neighbours": 4, "J_meV": 51.1}, {"pair": "Fe1–Fe3", "distance_Å": 3.25, "neighbours": 4, "J_meV": 39.2}, {"pair": "Mn–Fe1", "distance_Å": 3.26, "neighbours": 2, "J_meV": 44.4}, {"pair": "Fe2–Fe3", "distance_Å": 3.26, "neighbours": 2, "J_meV": 39.5}, {"pair": "Fe2–Fe3", "distance_Å": 3.3, "neighbours": 2, "J_meV": 39.2}, {"pair": "Fe2–Fe3", "distance_Å": 5.61, "neighbours": 4, "J_meV": -7.0}, {"pair": "Fe2–Fe2", "distance_Å": 6.32, "neighbours": 2, "J_meV": 12.1}]}, "ground_state": {"method": "r²SCAN", "program": "dft", "energy_above_hull_meV_per_atom": 116, "magnetic_order": "ferrimagnetic"}, "notes_on_the_results": {"notes": ["In this calculation it is a metal. The moments on Zr1 (0.83 μB) and Zr2 (0.85 μB) count as induced, and not as spins. Induced moments are by Hirshfeld's partitioning. The spins of Fe1, Fe2 and Fe3 are given the atoms' own moments, by Hirshfeld's partitioning, since the DFT code's figure for the moment that turns with each is much smaller, or of the other sign. The magnons depend on that choice, and are rough.", "All of one atom's couplings add up to: Mn +302, Fe1 +250, Fe2 +253, Fe3 +239 meV. The model fades them out between 12 and 24 Å, and each sum is of the faded ones, though the chief couplings are given whole.", "In the model this order is stable against every small turn, so no spiral, canting or other order lies lower.", "Couplings that oppose this order cancel 32% of those that favour it. The Monte Carlo's figure is sensitive to errors in that share.", "The magnons are from linear spin-wave theory without anisotropy, and the stiffness D of ħω = Dq² is 1110 meV Å². That is an exchange stiffness A of 15 pJ/m. The stiffness is for the crystal's own net moment, which is 0.60 times the sum of the model's spins. But the long waves depend too much on distant couplings for that to be given as a value. The higher magnons would be broadened by the electrons' spin flips.", "The response is on a k-mesh of 576 points, with a smearing of 0.1 eV.", "A metal's distant couplings converge slowly. In our test on 142 metals of up to 16 atoms, by the force theorem, a k-mesh 1.5 times as fine, with the couplings faded out by 36 Å, changed the mean-field temperature by a median 1%. It changed those stiffnesses and magnon speeds that we would give as values by a median 3%, and one in ten by over 14%, and it reversed the order's stability against small turns in 9 of the metals."]}, "run_times": {"this_property": ["r²SCAN single point (12 atoms, 64 k-points, spin-polarised, light settings): 21 s on 4 vCPUs (Intel Xeon).", "r²SCAN single point with exchange couplings (12 atoms, 576 k-points, spin-polarised): 14 min on 16 vCPUs (Intel Xeon).", "UppASD, classical Heisenberg Monte Carlo temperature scan with the model's ground state and spin waves (6 spins and 5,220 couplings per cell, supercells of some thousands of spins): 5.6 min on 4 vCPUs (AMD EPYC).", "Together these used 4.1 vCPU-hours."]}}